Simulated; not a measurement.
{"formula": "Sr2CuReO6", "space_group": "C2/m", "property": "spin–orbit splittings at the band edges", "method": {"name": "r²SCAN with spin–orbit coupling", "program": "dft", "known_error": "In our tests on 11 semiconductors with no atom heavier than tellurium, r²SCAN's split-off energies were typically 5% under the measured ones (in Carrier and Wei, arXiv:cond-mat/0403409), while its gaps are usually too narrow, and its spin splittings have had only one test against measurement (Sakano et al., arXiv:1205.3005)."}, "notes": ["The bands, and so the gap, were made self-consistent with spin–orbit coupling, with no atom moved.", "The crystal has an inversion, which with time reversal keeps every level twofold, so no band's spins are split.", "Coordinates of k are in the reciprocal axes of the conventional cell.", "The remaining notes are on the crystal's structure and ground state.", "r²SCAN binds monovalent Cu in oxides too weakly against divalent Cu and the metal, by about 0.1 eV for each Cu atom in our test against measurement. So it makes Cu₂O unstable against CuO and Cu, though the real one is stable.", "The ground state's two gaps alone don't show whether spin–orbit coupling has inverted the bands.", "r²SCAN puts Cu's and Ag's filled d levels too high, so such a compound's gap is typically 0.8 to 1.5 eV too narrow, and can close.", "With spin–orbit coupling a gap in r²SCAN is usually too narrow, unless the bands are inverted, so it needn't be nearer the real one than the gap without."], "caution": "Some of these results are doubtful; see the notes after them.", "values": {"r²SCAN_gap_without_the_coupling_eV": 0.29, "r²SCAN_gap_with_the_coupling_eV": 0.19, "valence_top_at": "zone-boundary point k = (0, 0, 0.5)", "conduction_bottom_at": "zone-boundary point k = (1, 0, −0.5)", "valence_spin_splitting_meV": 0, "valence_spin_splitting_coefficient_α_eV_Å": 0, "conduction_spin_splitting_meV": 0, "conduction_spin_splitting_coefficient_α_eV_Å": 0}, "structure": {"cell": {"a": 9.672, "b": 5.586, "c": 5.719, "beta": 125.59}, "sites": [["Sr", "4i", 0.2509, 0, 0.7465], ["Cu", "2a", 0, 0, 0], ["Re", "2d", 0, 0.5, 0.5], ["O", "4i", 0.2659, 0, 0.1926], ["O", "8j", 0.0402, 0.2625, 0.3112]], "relaxed_in": "r²SCAN", "starting_structure": "a calculated one from the Alexandria database"}, "ground_state": {"method": "r²SCAN", "program": "dft", "energy_above_hull_meV_per_atom": 50, "magnetic_order": "none"}, "notes_on_the_results": {"notes": ["In so narrow a gap the coupling may have inverted the bands, which this calculation doesn't check.", "Without the coupling, the conduction edge at the zone-boundary point k = (0, 0, 0.5) has three levels within 372 meV. With it, the second pair of levels there lies 242 meV higher than the first, and the third 680 meV higher. The closest fit to one threefold level has a split-off energy of 494 meV, with the reverse of the coupling's sign in p orbitals. That doesn't count as a value, since levels so far apart may be unrelated, and fit by chance.", "Without the coupling, the valence edge isn't a threefold level that lies clear of the other bands, so it gets no split-off energy."]}, "run_times": {"this_property": ["r²SCAN+SOC single point with band energies (10 atoms, 5×5×5 k-mesh, with a search for the band edges over many further k-points): 16 s on 16 vCPUs (Intel Xeon)."]}}